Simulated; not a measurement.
{"formula": "CrOF", "space_group": "Pmmn", "property": "effective masses", "method": {"name": "r²SCAN+U+rVV10 without spin–orbit coupling or phonons, as the bare bands' conductivity masses, averaged over each edge's carriers at 300 K", "program": "The DFT code and BoltzTraP2 26.3.1", "known_error": "We have no test on magnets, whose masses depend strongly on the functional and the U."}, "notes": ["The layers lie in the ab plane.", "A carrier's mass is the harmonic mean over directions.", "The distance to the next band is the least at one k-point, among the states within 0.1 eV of the edge.", "The moments are held in their order, which a real crystal may have lost at 300 K. Another order, even of nearly the same energy, can halve or double a heavy mass.", "Values are capped at 50 mₑ. A heavier mass is only rough, and the interpolation's noise can make it far too light.", "These masses can depend strongly on the U, and with the same U two codes differed by a quarter in one of our tests. Real carriers in such a crystal may hop as small polarons, which are left out.", "The remaining notes are on the crystal's structure and ground state.", "In our tests on oxides, the gap in r²SCAN with a U missed measured ones by 0.5 eV on average, and was about as often too wide as too narrow.", "r²SCAN+U+rVV10 can choose the wrong magnetic order, or give one to a crystal that really has none."], "caution": "Some of these results are doubtful; see the notes after them.", "structure": {"origin_choice": 2, "cell": {"a": 2.993, "b": 3.878, "c": 5.535}, "sites": [["Cr", "2a", 0.25, 0.25, 0.1555], ["O", "2b", 0.25, 0.75, 0.0819], ["F", "2b", 0.25, 0.75, 0.6213]], "relaxed_in": "r²SCAN+U+rVV10 (U = 1 eV on Cr)", "starting_structure": "a calculated one from the Materials Project"}, "values": {"electron_mass_mₑ": 1.7, "electron_masses_by_direction_mₑ": {"along b": 0.61, "along a": 7.0, "along c": "over 50"}, "electron_mass_within_layers_mₑ": 1.1, "electron_density_of_states_mass_mₑ": 3.8, "effective_density_of_conduction_states_at_300_K_per_cm3": 1.9e+20, "distance_to_the_next_conduction_band_of_its_spin_eV": 0.14, "hole_mass_mₑ": 1.6, "hole_masses_by_direction_mₑ": {"along b": 0.64, "along a": 2.9, "along c": "over 50"}, "hole_mass_within_layers_mₑ": 1.0, "hole_density_of_states_mass_mₑ": 3.0, "effective_density_of_valence_states_at_300_K_per_cm3": 1.3e+20, "distance_to_the_next_valence_band_of_its_spin_eV": 0.64}, "ground_state": {"method": "r²SCAN+U+rVV10", "program": "dft", "energy_above_hull_meV_per_atom": 43, "magnetic_order": "antiferromagnetic"}, "notes_on_the_results": {"notes": ["Electrons: 0.61 mₑ along b, 6.98 along a and 3400 along c, with a harmonic mean of 1.68. Within the layers the mass runs from 0.61 mₑ along b to 6.98 along a, with a harmonic mean of 1.12. Their density-of-states mass, with all bands and valleys, is 3.80 mₑ. At the edge's own wavevector, the next band of its spin lies 0.38 eV higher. Among the states within 0.1 eV of the edge, that vertical distance falls to about 0.14 eV.", "Holes: 0.64 mₑ along b, 2.86 along a and over 100000 along c, with a harmonic mean of 1.56. Within the layers the mass runs from 0.64 mₑ along b to 2.86 along a, with a harmonic mean of 1.04. Their density-of-states mass, with all bands and valleys, is 2.97 mₑ. At the edge's own wavevector, the next band of its spin lies 0.73 eV lower. Among the states within 0.1 eV of the edge, that vertical distance falls to about 0.64 eV.", "The gap of these bands, 2.44 eV, is well under HSE06's, 4.08, but HSE06 can overstate the gaps of such compounds, so either may be the nearer.", "The magnetic cell is twice as large as the crystal's primitive cell. That folds the bands, so the next band can be the same one, brought from another wavevector.", "The remaining notes are on the crystal's structure and ground state.", "An estimate puts this formula's other structure higher. It rests on a stored DFT result in the DFT code's r²SCAN+U, shifted by a fit to the scale of the DFT code's r²SCAN+U+rVV10. Only the shift depends on a structure that a learned potential relaxed."]}, "run_times": {"this_property": ["r²SCAN+U+rVV10 single point with band energies, 6 runs (12 atoms, 280 k-points, spin-polarised): from 9 s (bands at 84 k-points) to 16 s (bands at 320 k-points) on 16 vCPUs (AMD EPYC), summing to 73 s.", "BoltzTraP2, band interpolation and Boltzmann transport (12 atoms, 8 bands, 494 irreducible k-points): 7 s on 4 vCPUs (Intel Xeon).", "Together these used 20 vCPU-minutes."]}}